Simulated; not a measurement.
{"formula": "Ba2Sn6Bi", "space_group": "P-3m1", "property": "Mössbauer parameters", "of": {"nucleus": "119Sn"}, "method": {"name": "r²SCAN", "program": "dft", "known_error": "In our tests its isomer shifts missed 27 measured ones by 0.12 mm/s on average, and its splittings were typically a quarter off, and too large for tin(II)."}, "notes": ["The parameters are for atoms at rest. Velocities are for the γ ray of 23.87 keV. The splitting has the sign of eQVzz, for the excited level's tabulated quadrupole moment Q of −132 mb (Stone, IAEA, INDC(NDS)-0833, 2021).", "The isomer shift is against CaSnO₃ or SnO₂, from the density at the nucleus by a straight line that is fitted to the measured shifts of 27 sites. How well it ranks similar crystals hasn't been tested.", "Spin–orbit coupling is left out, which can move the gradients at and beside Sn and Bi. In our tests it moved some heavy elements' by next to nothing, and Bi's in Bi₂Se₃ by over half.", "The remaining notes are on the crystal's structure and ground state.", "r²SCAN puts grey tin, the reference for Sn, about 0.1 eV per atom too far below white tin, the metal (against the real difference in Mehl et al., arXiv:2010.07168). So a metal's formation energy can be about 0.1 eV too high for each Sn atom, as our fit to measured intermetallics also finds, with a wide scatter. That changes its energy above the hull only where elemental Sn is a competing phase."], "values": {"sites": {"Sn": {"isomer_shift_mm_per_s": 2.42, "quadrupole_splitting_mm_per_s": -0.82, "Vzz_1e21_V_per_m2": 9.75, "asymmetry": 0.34, "Vzz_axis": "at right angles to c"}}}, "structure": {"cell": {"a": 7.165, "c": 6.554}, "sites": [["Ba", "2d", "1/3", "2/3", 0.1455], ["Sn", "6i", 0.1885, 0.8115, 0.6526], ["Bi", "1a", 0, 0, 0]], "relaxed_in": "r²SCAN", "starting_structure": "a calculated one from the Alexandria database"}, "ground_state": {"method": "r²SCAN", "program": "dft", "energy_above_hull_meV_per_atom": 84, "magnetic_order": "none"}, "notes_on_the_results": {"notes": ["By Löwdin's projections, Sn's valence shell holds 1.52 s and 2.57 p electrons, of which the p orbital along the axis of Vzz holds 0.76 electrons, and the two across it 0.91 each on average. These counts move charge from anions to cations, so they compare only between sites with like neighbours, and to about 0.03 electron. In our tests an imbalance of under 0.2 electron followed the gradient poorly. In a few test crystals an s electron was worth about +3.6 mm/s of shift, and a p electron −0.4."]}, "run_times": {"this_property": ["r²SCAN single point with electric field gradients, 2 runs (9 atoms): 11 s (1,440 k-points) and 11 s (750 k-points) on 16 vCPUs (AMD EPYC).", "r²SCAN single point (9 atoms, 384 k-points): 34 s on 4 vCPUs (AMD EPYC).", "Together these used 8.1 vCPU-minutes."]}}